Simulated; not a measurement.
{"formula": "K2SnCl4·H2O", "space_group": "Pnma", "property": "refractive index and optical absorption", "method": {"name": "r²SCAN by independent particles, moved to HSE06's gap, without excitons, local fields, phonons or spin–orbit coupling", "program": "dft", "known_error": "In our tests on 54 crystals with direct gaps over 1.2 eV, it missed the refractive index measured below the gap by 3% on average, while Abbe numbers were about a quarter too high, and absorption near the edge was often only half the measured."}, "notes": ["If this is a halide perovskite, its gap with the coupling is far too narrow: in our tests by 0.5 eV with germanium, and in static cubic cells by 1.1 to 2.1 with tin and 1.5 with lead.", "The remaining notes are on the crystal's structure and ground state.", "The gap in r²SCAN is typically 20 to 30% too narrow, by our tests."], "caution": "Some of these results are doubtful; see the notes after them.", "structure": {"cell": {"a": 11.996, "b": 9.142, "c": 8.309}, "sites": [["K", "8d", 0.1856, 0.0189, 0.1411], ["Sn", "4c", 0.012, 0.25, 0.4923], ["O", "4c", 0.0434, 0.25, 0.0568], ["H", "4c", 0.0482, 0.25, 0.9405], ["H", "4c", 0.4639, 0.25, 0.4201], ["Cl", "4c", 0.27, 0.25, 0.4088], ["Cl", "4c", 0.3068, 0.25, 0.9024], ["Cl", "8d", 0.0564, 0.0544, 0.7062]], "relaxed_in": "r²SCAN", "starting_structure": "a measured one from the Crystallography Open Database"}, "values": {"refractive_index_at_long_wavelengths": 1.76, "electronic_permittivity": 3.1, "refractive_index_at_589_nm": 1.8, "refractive_index_at_589_nm_by_polarisation": {"along a": 1.83, "along b": 1.81, "along c": 1.77}, "birefringence_at_long_wavelengths": 0.051, "birefringence_at_589_nm": 0.062, "abbe_number": 24, "onset_of_direct_absorption_at_1_per_μm_eV": 4.73, "onset_above_band_gap_eV": 0.03, "onset_of_direct_absorption_at_10_per_μm_eV": 4.92, "direct_absorption_at_589_nm_per_μm": 0, "efficiency_of_an_ideal_solar_cell_0.5_μm_thick_by_direct_absorption_percent": 0.0}, "ground_state": {"method": "r²SCAN", "program": "dft", "energy_above_hull_meV_per_atom": 0, "magnetic_order": "none"}, "notes_on_the_results": {"notes": ["Every transition is moved up by 0.54 eV, which makes the least direct gap 4.73 eV, as in HSE06. The band gap in HSE06 is 4.70 eV, and without phonons nothing is absorbed between the two.", "The transition across r²SCAN's least direct gap, at Γ, is allowed: its Kane energy 2|p|²/m is 1.24 eV, as a mean over polarisations (3.7 along a, 0.00 along b and 0.00 along c). That is summed over the 2 transitions within about 0.03 eV of the lowest.", "Some polarisation reaches 1 per μm at 4.73 eV, and at 4.90 eV all of them do, a spread of 0.17 eV. By axis, it is first reached at 4.73 eV along a, 4.90 eV along b and 4.85 eV along c.", "Up to 12 eV, the mean ε₂, smoothed by 0.1 eV, has peaks of 4.1 at 5.6 eV, 3.3 at 6.8 eV, 2.6 at 8.4 eV and 3.1 at 11.2 eV.", "Spin–orbit coupling, which is left out, narrows the least direct gap by 0.06 eV, and may move the onsets by as much.", "The onsets share the error of HSE06's gap. In our tests on crystals other than halides to which it gave 4 to 6 eV, HSE06 missed 14 measured band gaps by 0.4 eV on average, nearly always too narrow, and 28 edges of absorption by as much, either way."]}, "run_times": {"this_property": ["HSE06 single point with band energies (40 atoms, 8 k-points, bands at 7 k-points): 47 s on 32 vCPUs (AMD EPYC).", "r²SCAN single point with independent-particle optics (40 atoms, 24 k-points, 305 bands, k·p interpolation between the k-points): 2.2 min on 16 vCPUs (Intel Xeon).", "r²SCAN single point with independent-particle optics (40 atoms, 24 k-points, 1 k-point for the optics, 86 empty bands): 27 s on 16 vCPUs (AMD EPYC).", "Together these used 67 vCPU-minutes."]}}